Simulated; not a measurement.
{"material": "Pnma NiGe(101) on I4/m Ti₄O₅(101)", "family": "joints between two conductors", "design": {"substrate": "Ti4O5", "film": "NiGe", "fit": 1}, "method": "One abrupt interface between two stoichiometric slabs in vacuum, at 0 K, with the film strained to the substrate. Indices are on the axes of each space group's standard setting. Each crystal was relaxed beforehand in r²SCAN+rVV10 in VASP. The learned potential PET-MAD ranked its faces and endings, and with D3 chose the arrangement, and but for magnetic metals and some other magnets set the film's thinning and inner displacements and each slab's far face, which DFT holds as they are. r²SCAN+rVV10 in our DFT code (PAW, 480 eV, dipole correction) relaxed up to 6 Å on each side of the interface, and the same atoms of each slab alone, for up to three pairs of endings. The values are those of the pair with the highest work of separation less the cost of its two cuts, which is the potential's less what the bare slabs gain in DFT.", "check_against_measurements": {"summary": "The works were compared with published values for 30 pairs. The 6 pairs of solid elements, whose values rest on estimated surface energies, were 0.27 J/m² off (root mean square), but the 24 of a metal on a carbide, nitride or boride, mostly measured as liquid drops and then raised by 28% (the median by which the solid metals' calculated surface energies exceed their liquids' measured surface tensions), were 1.3 J/m² too high on average, and their differences hardly beat predicting none (1.15 against 1.26 J/m²). The work functions of 41 faces, nearly all of elements, were 0.31 eV off, and 0.11 eV too low on average. Works between other compounds, and the distance, are unchecked. About a fifth of the library was added after this comparison: most of its magnets, ordered alloys and semimetals, every crystal of over 24 atoms, and those with Pr, Nd or a noble gas.", "properties": {"work of separation": {"bar": "missed, with an error in a change of 1.18 J/m², against a bar of 0.45 and 1.44 for predicting no change", "least_change_taken_as_resolved": "1.45 J/m²"}, "contact potential": {"bar": "missed, with an error in a change of 0.41 eV, against a bar of 0.30 and 0.82 for predicting no change", "least_change_taken_as_resolved": "0.45 eV"}}}, "warnings": ["Nothing tests how far the two crystals would react in time, or whether this interface could be grown. Other faces, endings or oxygen contents can give very different values."], "substrate": {"formula": "Ti4O5", "space_group": "I4/m", "lattice_lengths_A": [6.59, 6.59, 4.143], "face": "(101)", "cells_in_the_ending": 1, "outer_planes_before_relaxing": "Ti, TiO at 0.5 Å, O at 1.0 Å, TiO at 1.5 Å", "on_the_relaxed_bare_face": "each element's outermost atom lies at a depth of 0.0 Å for O and 0.1 Å for Ti", "bare_work_function_eV": 3.41}, "film": {"formula": "NiGe", "space_group": "Pnma", "lattice_lengths_A": [5.315, 3.426, 5.777], "face": "(101)", "cells_in_the_ending": 1, "outer_planes_before_relaxing": "Ge, Ni₂Ge at 0.8 Å, Ni₂Ge at 2.3 Å", "on_the_relaxed_bare_face": "each element's outermost atom lies at a depth of 0.0 Å for Ge and 0.8 Å for Ni", "note": "The lattice lengths are the unstrained crystal's, and the bare levels the strained film's.", "bare_work_function_eV": 4.92}, "fit": "2 cells of NiGe(101) on 2 of Ti₄O₅(101), with [010] along [010], in 51.3 Å² and 120 atoms; the film is strained by −0.8% and −3.8% in the plane and +2.2% along its normal", "values": {"work_of_separation_J_per_m2": 3.37, "shortest_distance_across_A": 2.45, "contact_potential_eV": 1.51}, "standard_errors": {}, "definitions": {"work_of_separation_J_per_m2": "The energy to part the interface into two relaxed slabs, with the film still strained.", "shortest_distance_across_A": "The shortest distance between an atom of the substrate and one of the film.", "contact_potential_eV": "The film's work function less the substrate's, on the bare faces that join."}, "search": ["the learned potential PET-MAD, with D3's dispersion, relaxed 96 placings of 6 pairs of endings, and has a work of separation of 3.63 J/m² for this one", "Ti₄O₅ ends, before relaxing and in one cell of its face, in Ti, TiO at 0.5 Å, O at 1.0 Å, TiO at 1.5 Å", "NiGe ends, before relaxing and in one cell of its face, in Ge, Ni₂Ge at 0.8 Å, Ni₂Ge at 2.3 Å"], "other_endings": ["in the same DFT with NiGe ending in Ni₂Ge, Ge at 0.8 Å, Ge at 1.6 Å, Ni₂Ge at 2.4 Å, which ranks 0.30 J/m² behind: contact potential +1.34 eV and work of separation 3.24 J/m², with a bare work function of 4.76 eV for NiGe and Ni–O nearest across (its joined cell's furthest atom, of Ge, moved 1.15 Å)", "in the same DFT with Ti₄O₅ ending in O, Ti at 0.4 Å, TiO at 0.9 Å, O at 1.4 Å, which ranks 1.31 J/m² behind: contact potential +1.83 eV and work of separation 2.03 J/m², with a bare work function of 3.09 eV for Ti₄O₅ and Ge–O nearest across (its joined cell's furthest atom, of Ge, moved 0.36 Å)"], "bonding": "shortest distance across 2.45 Å (Ni–Ti, the film's atom first); contacts within 1.17 times their covalent radii and 0.7 Å of both atoms' shortest: Ni–Ti 9.7 per nm² at 2.45–2.92 Å, Ge–Ti 21.4 per nm² at 2.53–3.23 Å", "structure": {"cell_A": [[-4.258, 5.03, 0.0], [-5.941, -5.03, 0.0], [0.0, 0.0, 40.32]], "symbols": "O O Ti O Ti O Ti O Ti O O Ti O Ti O Ti O Ti O O Ti O Ti O Ti O Ti O O Ti O Ti O Ti O Ti O O Ti O Ti O Ti O Ti O O Ti O Ti O Ti O Ti O O Ti O Ti O Ti O Ti O O Ti O Ti O Ti O Ti Ge Ge Ni Ni Ni Ni Ge Ge Ge Ge Ni Ni Ni Ni Ge Ge Ge Ge Ni Ni Ni Ni Ge Ge Ge Ge Ni Ni Ni Ni Ge Ge Ge Ge Ni Ni Ni Ni Ge Ge Ge Ge Ni Ni Ni Ni Ge Ge", "substrate_atoms": 72, "positions_from_the_learned_potential_A": [[-1.64, 1.22, 7.32], [-8.35, -1.25, 7.98], [-6.79, -2.49, 8.3], [-4.2, 1.57, 8.58], [-2.61, 0.36, 8.59], [-5.98, -0.81, 9.1], [-3.45, 3.25, 9.64], [-1.75, 1.88, 9.87], [-5.95, -4.39, 10.19], [-8.36, -0.26, 10.54], [-4.27, 2.28, 11.27], [-2.47, 1.23, 11.72], [-0.8, 0.09, 12.02], [-3.39, 3.93, 12.18], [-7.68, -2.18, 12.66], [-6.0, -3.22, 13.04], [-3.51, 0.56, 13.32], [-6.93, -0.61, 13.65], [-4.28, 3.37, 14.09], [-0.87, 0.91, 14.73], [-9.26, -0.14, 15.17], [-7.64, -1.43, 15.36], [-5.95, -2.56, 15.72], [-3.48, 1.5, 16.16], [-1.93, 0.33, 16.44], [-4.42, 4.16, 16.76], [-8.57, -1.89, 17.09], [-6.91, -3.1, 17.49], [-7.65, -0.49, 18.27], [-5.83, -1.57, 18.58], [-3.35, 2.41, 18.92], [-1.76, 1.13, 19.36], [-5.1, -0.03, 19.46], [-8.51, -1.11, 20.26], [-6.81, -2.27, 20.11], [-4.4, 1.51, 20.39], [-6.74, 1.22, 7.32], [-3.25, -1.25, 7.98], [-5.95, 2.54, 8.3], [-5.05, -3.46, 8.58], [-7.71, 0.36, 8.59], [-5.14, 4.22, 9.1], [-4.3, -1.78, 9.64], [-6.85, 1.88, 9.87], [-5.11, 0.64, 10.19], [-3.26, -0.26, 10.54], [-5.11, -2.75, 11.27], [-7.57, 1.23, 11.72], [-5.9, 0.09, 12.02], [-4.23, -1.1, 12.18], [-6.83, 2.85, 12.66], [-5.16, 1.81, 13.04], [-8.61, 0.56, 13.32], [-1.83, -0.61, 13.65], [-5.12, -1.66, 14.09], [-5.97, 0.91, 14.73], [-4.16, -0.14, 15.17], [-2.54, -1.41, 15.4], [-5.12, 2.46, 15.71], [-4.31, -3.54, 16.16], [-7.03, 0.3, 16.43], [-5.26, -0.85, 16.75], [-3.51, -1.94, 17.14], [-6.1, 1.91, 17.43], [-2.54, -0.45, 18.25], [-4.94, 3.68, 18.64], [-4.26, -2.73, 18.99], [-6.92, 1.09, 19.29], [-5.89, -4.92, 19.62], [-3.39, -1.14, 20.12], [-5.99, 2.7, 19.88], [-5.18, -3.45, 20.77], [-2.15, -1.25, 33.0], [-5.55, -4.13, 32.47], [-1.97, 1.07, 32.22], [-3.81, -2.65, 32.08], [-6.15, -2.47, 30.76], [-2.04, -1.15, 30.64], [-4.39, -0.98, 30.57], [-1.92, 1.11, 29.91], [-5.24, -3.86, 29.05], [-2.79, -1.79, 28.39], [-5.13, -1.61, 28.25], [-1.05, -0.31, 28.21], [-3.39, -0.15, 26.73], [-5.26, -3.85, 26.72], [-1.66, 1.34, 26.56], [-5.14, -1.63, 25.86], [-2.54, -1.56, 25.04], [-6.01, -4.47, 24.44], [-2.42, 0.73, 24.29], [-4.21, -3.04, 24.13], [-6.62, -2.88, 22.85], [-2.43, -1.67, 22.75], [-4.81, -1.38, 22.44], [-2.34, 0.61, 21.92], [-4.28, 1.26, 33.0], [-7.68, -1.61, 32.47], [-4.1, 3.58, 32.22], [-5.94, -0.14, 32.08], [-8.28, 0.05, 30.76], [-4.17, 1.36, 30.64], [-6.52, 1.54, 30.57], [-4.05, 3.62, 29.91], [-7.37, -1.35, 29.05], [-4.92, 0.73, 28.39], [-7.26, 0.91, 28.25], [-3.18, 2.2, 28.21], [-5.53, 2.39, 26.75], [-7.37, -1.36, 26.71], [-3.76, 3.87, 26.6], [-7.28, 0.89, 25.88], [-4.66, 0.95, 25.08], [-8.12, -1.96, 24.43], [-4.52, 3.23, 24.42], [-6.37, -0.49, 24.14], [-8.7, -0.27, 22.86], [-4.73, 1.01, 22.76], [-7.01, 0.98, 22.05], [-4.39, 3.36, 22.15]], "relaxed_positions_A": [[-1.64, 1.22, 7.32], [-8.35, -1.25, 7.98], [-6.79, -2.49, 8.3], [-4.2, 1.57, 8.58], [-2.61, 0.36, 8.59], [-5.98, -0.81, 9.1], [-3.45, 3.25, 9.64], [-1.75, 1.88, 9.87], [-5.95, -4.39, 10.19], [-8.36, -0.26, 10.54], [-4.27, 2.28, 11.27], [-2.47, 1.23, 11.72], [-0.8, 0.09, 12.02], [-3.39, 3.93, 12.18], [-7.68, -2.18, 12.66], [-6.0, -3.22, 13.04], [-3.51, 0.56, 13.32], [-6.93, -0.61, 13.65], [-4.28, 3.37, 14.09], [-0.87, 0.91, 14.73], [-9.26, -0.14, 15.17], [-7.58, -1.36, 15.49], [-5.92, -2.63, 15.77], [-3.41, 1.43, 16.18], [-1.76, 0.38, 16.49], [-4.34, 4.14, 16.78], [-8.56, -2.03, 17.21], [-6.82, -3.13, 17.58], [-7.61, -0.54, 18.25], [-5.81, -1.61, 18.63], [-3.34, 2.3, 18.98], [-1.74, 1.03, 19.44], [-5.07, -0.09, 19.54], [-8.54, -1.15, 20.24], [-6.81, -2.31, 20.13], [-4.42, 1.47, 20.49], [-6.74, 1.22, 7.32], [-3.25, -1.25, 7.98], [-5.95, 2.54, 8.3], [-5.05, -3.46, 8.58], [-7.71, 0.36, 8.59], [-5.14, 4.22, 9.1], [-4.3, -1.78, 9.64], [-6.85, 1.88, 9.87], [-5.11, 0.64, 10.19], [-3.26, -0.26, 10.54], [-5.11, -2.75, 11.27], [-7.57, 1.23, 11.72], [-5.9, 0.09, 12.02], [-4.23, -1.1, 12.18], [-6.83, 2.85, 12.66], [-5.16, 1.81, 13.04], [-8.61, 0.56, 13.32], [-1.83, -0.61, 13.65], [-5.12, -1.66, 14.09], [-5.97, 0.91, 14.73], [-4.16, -0.14, 15.17], [-2.48, -1.34, 15.51], [-5.09, 2.4, 15.76], [-4.25, -3.6, 16.19], [-6.87, 0.36, 16.47], [-5.17, -0.9, 16.79], [-3.46, -2.03, 17.26], [-5.98, 1.91, 17.53], [-2.51, -0.5, 18.26], [-4.92, 3.57, 18.65], [-4.23, -2.79, 19.03], [-6.86, 1.03, 19.35], [-5.88, -5.0, 19.67], [-3.41, -1.21, 20.21], [-5.98, 2.68, 19.96], [-5.18, -3.5, 20.81], [-2.1, -1.33, 33.15], [-5.5, -4.21, 32.61], [-1.92, 0.99, 32.37], [-3.76, -2.73, 32.23], [-6.1, -2.55, 30.9], [-1.99, -1.23, 30.79], [-4.34, -1.06, 30.72], [-1.87, 1.03, 30.06], [-5.19, -3.94, 29.2], [-2.74, -1.87, 28.54], [-5.08, -1.69, 28.4], [-1.0, -0.39, 28.36], [-3.31, -0.22, 26.87], [-5.19, -3.94, 26.89], [-1.6, 1.3, 26.69], [-5.09, -1.7, 26.01], [-2.46, -1.62, 25.14], [-5.94, -4.58, 24.66], [-2.35, 0.7, 24.41], [-4.16, -3.08, 24.31], [-6.41, -3.13, 22.96], [-2.32, -1.76, 22.86], [-4.72, -1.46, 22.55], [-2.31, 0.52, 22.01], [-4.23, 1.18, 33.15], [-7.63, -1.69, 32.61], [-4.05, 3.5, 32.37], [-5.89, -0.22, 32.23], [-8.23, -0.03, 30.9], [-4.12, 1.28, 30.79], [-6.47, 1.46, 30.72], [-4.0, 3.54, 30.06], [-7.32, -1.43, 29.2], [-4.87, 0.65, 28.54], [-7.21, 0.83, 28.4], [-3.13, 2.12, 28.36], [-5.48, 2.32, 26.88], [-7.31, -1.41, 26.87], [-3.69, 3.77, 26.73], [-7.21, 0.82, 26.01], [-4.6, 0.87, 25.2], [-8.03, -2.0, 24.34], [-4.42, 3.13, 24.53], [-6.29, -0.56, 24.25], [-8.78, -0.16, 22.92], [-4.68, 0.96, 22.88], [-6.97, 0.93, 22.14], [-4.3, 3.3, 22.24]], "largest_force_eV_per_A": 0.059}, "run_times": ["structure search with the learned potential PET-MAD and D3 (120 atoms): 353 s on 16 vCPUs (AMD EPYC).", "r²SCAN+rVV10 relaxation of a slab in our DFT code, 7 runs (48 to 120 atoms): 67 to 2,074 s each on 16 vCPUs (AMD EPYC, Intel Xeon).", "r²SCAN+rVV10 single point of a slab in our DFT code, 7 runs (48 to 120 atoms): 47 to 418 s each on 16 vCPUs (AMD EPYC)."]}